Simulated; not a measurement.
{"material": "amorphous Al₇₇Y₂₃ oxide", "family": "silicate glasses and oxynitrides", "design": {"base": "Al", "second": "Y", "second_percent": 23, "third": null, "third_percent": 0, "fourth": null, "fourth_percent": 0, "nitrogen": 0}, "nominal_atomic_percent": {"Al": 30.8, "O": 60.0, "Y": 9.2}, "method": "The learned potential PET-MAD-S 1.6 cooled 6 melts of about 100 atoms (starting temperature 3400 to 4100 K) at 76 to 90 K/ps, with its pressure corrected to DFT's, to 45% of their starting temperature, and then to 300 K in a few ps. r²SCAN+rVV10 then relaxed each glass's atoms and volume at 0 K. Springs kept the hot anions from pairing. So fast a quench leaves more disorder than a real glass has, and the composition may really crystallise or unmix. VASP then calculated the cells in r²SCAN+rVV10 at one k-point, without spin. A cell counts as relaxed if no force is over 0.15 eV/Å. A learned potential proposes how the ions follow a strain or a field, and directions in which it slides are pinned. That can leave one cell's modulus a fifth too high. The moduli are Voigt's averages, an upper bound. Neighbours are counted within 1.32 times the cation's usual distance to its three nearest anions, and their means are over the cations. The mean bond length averages each kind of bond's median. The formation energy is from the elements' crystals and molecules, whose runs had their own cutoff and k-meshes, with no correction. The electrons' responses are plain r²SCAN's. The spectrum is of independent electrons on a finer mesh, with the empty bands raised by HSE06's shift. Tauc's line is fitted where α is 30,000 to 200,000 per cm, and no gap is given where it ends well below the cells' lowest transitions. The index is at 633 nm, from ε∞ in a finite field, with that spectrum's dispersion.", "check_against_measurements": {"summary": "Against measurements on dense films and bulk glasses of oxides and oxynitrides, this method's mean error, and its root-mean-square error in a change, were: density 1% low and 5% (45 cases); Young's modulus 18% low and 21% (29 cases); index 1% high and 3% (34 cases); dielectric constant κ 3% low and 37% (76 cases); Tauc gap 13% low and 23% (31 cases, and 1 with no value). Over amorphous materials of all sorts, they were 1% high and 2% for 50 bond lengths, and 1% high and 13% for 53 coordination numbers. No formation energy or thermal conductivity was compared.", "properties": {"density": {"bar": "met", "least_change_taken_as_resolved": "12%"}, "Young's modulus": {"bar": "missed, with an error in a change of 21% (23% among films), against a bar of 11% and 64% for predicting no change", "least_change_taken_as_resolved": "26%"}, "refractive index": {"bar": "missed, with an error in a change of 4.1% among films, against a bar of 3.5% and 19% for predicting no change", "least_change_taken_as_resolved": "7%"}, "dielectric constant κ": {"bar": "missed, with an error in a change of 37% (45% among films), against a bar of 15% and 90% for predicting no change", "least_change_taken_as_resolved": "45%"}, "Tauc gap": {"bar": "missed, with an error in a change of 23%, against a bar of 9% and 39% for predicting no change", "least_change_taken_as_resolved": "26%"}, "mean bond length": {"bar": "missed, with an error in a change of 2.7% among films, against a bar of 2% and 22% for predicting no change", "least_change_taken_as_resolved": "4%"}, "mean coordination number": {"bar": "missed, with an error in a change of 13% (15% among films), against a bar of 10% and 69% for predicting no change", "least_change_taken_as_resolved": "17%"}}}, "density_g_per_cm3": {"mean": 3.658, "standard_error": 0.051, "cells": 6}, "youngs_modulus_gpa": {"mean": 131.059, "standard_error": 2.985, "cells": 6}, "refractive_index": {"mean": 1.739, "standard_error": 0.012, "cells": 4}, "static_dielectric_constant": {"mean": 10.016, "standard_error": 0.564, "cells": 4}, "tauc_gap_ev": {"mean": 5.771, "standard_error": 0.042, "cells": 4}, "mean_coordination": {"mean": 4.933, "standard_error": 0.039, "cells": 6}, "mean_bond_length_angstrom": {"mean": 1.951, "standard_error": 0.007, "cells": 6}, "formation_energy_ev_per_atom": {"mean": -3.375, "standard_error": 0.008, "cells": 6}, "reuss_lower_bound_on_youngs_modulus_gpa": 116.0, "neighbours": {"Al": {"O": {"number": 4.47, "median_distance_angstrom": 1.798}}, "O": {"Al": {"number": 2.297, "median_distance_angstrom": 1.798}, "Y": {"number": 0.992, "median_distance_angstrom": 2.307}}, "Y": {"O": {"number": 6.491, "median_distance_angstrom": 2.307}}}, "spectrum": {"note": "Near and below the gap it includes the defect states that so fast a quench leaves.", "photon_energy_ev": [4.8, 5.3, 5.8, 6.3, 6.8, 7.3, 7.8, 8.3, 8.8], "epsilon_2": [0.0, 0.001, 0.044, 0.156, 0.368, 0.754, 1.237, 1.803, 2.271]}, "notes_on_the_results": {"remarks": ["HSE06's highest filled and lowest empty levels at Γ, which may be a defect's, lie 5.47, 5.38, 4.88, 5.62 eV apart in the cells. It puts the six levels on each side of the gap 1.16 eV further apart, on average, than r²SCAN does.", "Tauc's line is fitted to the cells' mean r²SCAN spectrum of independent electrons, raised by that much, where α is 30,000 to 200,000 cm⁻¹. α first reaches 10,000 cm⁻¹ at 6.00 eV and 100,000 cm⁻¹ at 7.10 eV.", "The cells' own indices are 1.738, 1.734, 1.713, 1.773, and those cells' mean density is 3.630 g/cm³."]}, "run_times": ["melt and quench on the learned potential PET-MAD-S 1.6, 6 runs (100 atoms): 2,880 to 4,367 s each on 4 vCPUs (AMD EPYC, Intel Xeon).", "r²SCAN+rVV10 relaxation in VASP, 6 runs (100 atoms): 228 to 473 s each on 16 vCPUs (AMD EPYC, Intel Xeon).", "r²SCAN response to a field in VASP, 4 runs (100 atoms): 593 to 1,290 s each on 16 vCPUs (AMD EPYC, Intel Xeon).", "r²SCAN+rVV10 force constants in VASP, 4 runs (100 atoms): 442 to 588 s each on 16 vCPUs (AMD EPYC, Intel Xeon).", "r²SCAN+rVV10 elastic constants in VASP, 6 runs (100 atoms): 570 to 870 s each on 16 vCPUs (AMD EPYC, Intel Xeon).", "HSE06 levels in VASP, 4 runs (100 atoms): 105 to 214 s each on 16 vCPUs (AMD EPYC, Intel Xeon).", "r²SCAN optical spectrum in VASP, 4 runs (100 atoms): 358 to 546 s each on 16 vCPUs (AMD EPYC, Intel Xeon)."]}